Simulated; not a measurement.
{"formula": "NaCa2ScCl8", "space_group": "P2/m", "property": "Bader charges", "method": {"name": "r²SCAN+rVV10, with Bader's analysis of the density", "program": "our DFT code", "known_error": "In our tests on over 100 crystals, our DFT code's and VASP's mean charges of an element differed by 0.01 e in the median, and by about 0.3 e at most, in perchlorates, where our DFT code's match a calculation with all the electrons."}, "notes": ["Sites are numbered by element in the order of the structure's list, and are given only where an element's atoms differ by 0.05 e or more.", "A Bader charge is not an oxidation state: in a salt it's usually smaller, and in an alloy it also counts how the atoms share the space.", "Our own script averages the atoms' charges, and gives any maximum of the density on a bond between two like atoms of a non-metal or metalloid to those atoms.", "The remaining notes are on the crystal's structure and ground state.", "The gap of a halide in r²SCAN+rVV10 is typically 25 to 35% too narrow, by our tests."], "values": {"mean_charges_e": {"Na": 0.89, "Ca": 1.61, "Sc": 2.04, "Cl": -0.77}, "charges_of_unlike_sites_e": {"Cl1": -0.8, "Cl2": -0.76, "Cl3": -0.75}, "mean_basin_volumes_Å3": {"Na": 9.2, "Ca": 13.2, "Sc": 9.7, "Cl": 32.9}}, "structure": {"cell": {"a": 6.021, "b": 8.112, "c": 6.348, "beta": 90.28}, "sites": [["Na", "1a", 0, 0, 0], ["Ca", "2l", 0.5, 0.2466, 0.5], ["Sc", "1b", 0, 0.5, 0], ["Cl", "2m", 0.2624, 0, 0.3385], ["Cl", "2n", 0.2475, 0.5, 0.3257], ["Cl", "4o", 0.2302, 0.2781, 0.8454]], "relaxed_in": "r²SCAN+rVV10", "starting_structure": "a calculated one from the Alexandria database"}, "ground_state": {"method": "r²SCAN+rVV10", "program": "our DFT code", "energy_above_hull_meV_per_atom": 23, "magnetic_order": "none"}, "run_times": {"this_property": ["Our DFT code, r²SCAN+rVV10 single point with Bader charges (12 atoms, 120 k-points): 5 s on 16 vCPUs (AMD EPYC)."]}}